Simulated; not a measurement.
{"formula": "Nb5Ga3", "space_group": "I4/mcm", "property": "relaxed structure and ground state", "method": {"name": "rev-vdW-DF2", "program": "VASP 6.6.1", "in_general": "The crystal is relaxed with density functional theory in VASP, a plane-wave PAW code, using rev-vdW-DF2, a nonlocal van der Waals functional, with spin. DFT starts from a learned potential's guess (PET-MAD or PET-OMat) where that lies near the starting structure, and from the starting structure too where the guess goes far. A few collinear magnetic orders are tried wherever a moment survives, and the relaxation keeps the starting symmetry unless such an order lowers it. All this is at 0 K, for perfectly ordered crystals, without zero-point energy, spin–orbit coupling or a Hubbard U. VASP gives the energies, forces and stresses, and our own optimiser moves the atoms and the cell, with the stress corrected for the finite cutoff."}, "structure": {"cell": {"a": 10.304, "c": 5.052}, "sites": [["Nb", "4b", 0, 0.5, 0.25], ["Nb", "16k", 0.0763, 0.2215, 0], ["Ga", "4a", 0, 0, 0.25], ["Ga", "8h", 0.1654, 0.6654, 0]], "relaxed_in": "rev-vdW-DF2", "starting_structure": "a calculated one from the Alexandria database", "before_relaxation": {"space_group": "I4/mcm", "cell": {"a": 10.311, "c": 5.068}, "sites": [["Nb", "4b", 0, 0.5, 0.25], ["Nb", "16k", 0.0754, 0.2207, 0], ["Ga", "4a", 0, 0, 0.25], ["Ga", "8h", 0.1652, 0.6652, 0]]}}, "values": {"volume_Å3_per_atom": 16.76, "density_g_per_cm3": 8.34, "formation_energy_eV_per_atom": -0.328, "band_gap_eV": 0.0, "magnetic_order": "none"}, "notes_on_the_results": {"notes": ["Relaxed Nb₅Ga₃: space group I4/mcm, 16 atoms in the primitive cell, 16.76 Å³ per atom, 8.34 g/cm³", "Neighbours: Nb1 has 10 Nb (2 at 2.53 and 8 at 3.23 Å) and 4 Ga at 2.72 Å. Nb2 has 6 Ga (3 at 2.72, 1 at 2.75 and 2 at 2.93 Å) and 9 Nb at 2.95 to 3.41 Å. Ga1 has 2 Ga at 2.53 Å and 8 Nb at 2.72 Å. Ga2 has 10 Nb (4 at 2.72, 2 at 2.75 and 4 at 2.93 Å).", "Formation energy: −0.328 eV per atom, from bcc Nb (space group Im-3m) and α-Ga (space group Cmce).", "Magnetism: no moments. No lower state came from starting with parallel spins.", "Band gap (rev-vdW-DF2): none, so it is a metal. The density of states at the Fermi level, averaged over about 0.1 eV, is 0.59 per eV per atom."]}, "run_times": {"this_calculation": ["The learned potential PET-MAD, first guess at the structure, which DFT may not use (16 atoms): 9 s on 4 vCPUs (Intel Xeon).", "VASP, rev-vdW-DF2 single point, 4 runs (16 atoms): from 53 s (81 k-points, light settings) to 1.9 min (81 k-points, spin-polarised, light settings) on 32 vCPUs (AMD EPYC), summing to 6.1 min.", "The learned potential PET-OMat, finite-difference Hessian to precondition DFT's relaxation (16 atoms): 10 s on 4 vCPUs (Intel Xeon).", "VASP, rev-vdW-DF2 relaxation (16 atoms, 81 k-points, 4 steps): 5.3 min on 32 vCPUs (Intel Xeon).", "VASP, rev-vdW-DF2 single point with band energies (16 atoms, 160 k-points, bands at 67 k-points): 6.5 min on 32 vCPUs (Intel Xeon).", "Together these used 9.6 vCPU-hours."]}}